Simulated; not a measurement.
{"title": "SiH₂Cl₂(g) → SiH₂Cl* + Cl*, at two neighbouring rebonded atoms at a step's foot (bare Si and bare Si) on otherwise H-covered Si(001)-2×1 with rebonded SB steps", "sort": "dissociative adsorption", "process": "epitaxy on Si from the vapour, or its doping, pretreatment or contamination", "equation": "SiH₂Cl₂(g) → SiH₂Cl* + Cl*", "surface": "H-covered Si(001)-2×1 with rebonded SB steps: a strip of the top layer, three dimers long, that repeats every eight surface spacings. The steps cross its dimer rows, and the lower terrace's first atoms are bonded to their edges. Each dangling bond bears H, except at the reacting site. The site is two neighbouring rebonded atoms at a step's foot (Si and Si), which are bare. What it costs to uncover a site isn't counted. In the equation, * marks a group on the surface.", "molecules": ["dichlorosilane"], "series": [{"series": "dissociative adsorption, as the face changes (reaction: SiH₂Cl₂(g) → SiH₂Cl* + Cl*; crystal: Si; cover of the other sites: H)", "what_changes": "the face", "here": "(001)-2×1 with rebonded SB steps, at two neighbouring rebonded atoms at a step's foot (bare Si and bare Si)"}, {"series": "dissociative adsorption, as the reaction changes (crystal: Si; face: (001)-2×1 with rebonded SB steps; cover of the other sites: H; at two neighbouring rebonded atoms at a step's foot (bare Si and bare Si))", "what_changes": "the reaction", "here": "SiH₂Cl₂(g) → SiH₂Cl* + Cl*"}, {"series": "dissociative adsorption, as the site changes (reaction: SiH₂Cl₂(g) → SiH₂Cl* + Cl*; crystal: Si; face: (001)-2×1 with rebonded SB steps; cover of the other sites: H)", "what_changes": "the site", "here": "at two neighbouring rebonded atoms at a step's foot (bare Si and bare Si)"}, {"series": "dissociative adsorption, as the site's atoms change (reaction: SiH₂Cl₂(g) → SiH₂Cl* + Cl*; crystal: Si; face: (001)-2×1 with rebonded SB steps; cover of the other sites: H; site: two neighbouring rebonded atoms at a step's foot)", "what_changes": "the site's atoms", "here": "at two neighbouring rebonded atoms at a step's foot (bare Si and bare Si)"}], "method": {"slab": "The slab has 7 atomic layers, and was built at the bulk's r²SCAN+rVV10 lattice constants. Its lowest two layers are held, as is the underside's ending of H. The top's reconstruction and cover were chosen, and weren't tested against others. For this record DFT relaxed all but the 128 held atoms of the slab's 294 (Si₂₀₄H₉₀), in a periodic cell of 15.37 by 30.75 Å at 90° (4.73 nm²) that is 25 Å high.", "dft": "Plane-wave PAW DFT in our DFT code, with a cutoff of 510 eV (around which the plane waves fade out), the single k-point (0.25, 0.25), Gaussian smearing of 0.02 eV and a dipole correction. Each gas is one molecule in a box, at the same cutoff. Structures were converged on r²SCAN+rVV10's own forces, to 0.03 eV/Å unless a doubt says otherwise, by our optimiser, in which a learned potential only chooses the next point. Each energy is then a single point with a search for lower electronic states, magnetic ones included. The values in HSE06-D3(BJ), rev-vdW-DF2 and RPBE are such single points on r²SCAN+rVV10's structures, and not those methods' own minima or saddles. RPBE has no dispersion term, so can put a state that dispersion binds, as it does a large adsorbed molecule, far too high. The values on a finer k-mesh are single points on the same structures.", "search": "Paths were searched with the potential PET-MAD (PET-MAD-S 1.6, learned from r²SCAN without spin), with D3(BJ) added. From 2 choices of reacting atoms it relaxed 313 poses with the bonds half made, tried to climb from 31 of them to saddles, and drove the bonds from 30 other starts, and found 30 paths, repeats included. 4 of the lowest paths were then tried in DFT. The record gives one that runs downhill from the gas if there is one, and otherwise the lowest, preferring those without side reactions. Each saddle has a negative curvature in DFT, and was followed down on both sides. A lower path, or another reaction altogether, may exist. Any barrier between the gas and the path's start wasn't searched for in DFT.", "zero_point_terms": "They are harmonic, from the vibrations of 12 atoms at and around the reacting bonds, with all the others held. Each is for r²SCAN+rVV10's own states, and needn't suit a method whose value is between others."}, "known_errors": ["This sort of step missed our check against measurements. Against 3 measured activation energies of hydrides' and HCl's sticking on Si(001) and Ge(001), with zero-point terms added and the lowest of our mechanisms for each, r²SCAN+rVV10 was off by 0.33 eV on average (98% of their mean size), and too low in each. On the same structures the error was 0.26 eV (77%) in HSE06-D3(BJ), 0.21 eV (62%) in rev-vdW-DF2, 0.19 eV (57%) in RPBE. An apparent activation energy of sticking is only a rough measure of the saddle's energy from the gas.", "In 94 random steps of this kind, a second search with two to four times the tries found a path more than 0.1 eV lower, or one with no barrier, in 6, where barriers averaged 1.0 eV. Six slower ones hadn't ended, and neither search can find a mechanism that wasn't among its routes.", "On our structures, mostly of non-metals, VASP's single points repeated 133 of r²SCAN+rVV10's barriers to 0.008 eV on average (1% of their mean size), and 159 reaction energies to 0.012 eV (1%). A finer k-mesh moved such values by under 0.01 eV on average (under 1%), and by 0.17 eV at most.", "Energies are electronic ones, extrapolated to no smearing, with no zero-point, thermal or entropy terms and no spin–orbit coupling. They hold for this slab and coverage, and the slab's size wasn't varied for this case."], "doubts": ["Some of these results are doubtful; see the notes after them."], "reacting_bonds": {"site_and_mechanism": "SiH₂Cl goes to a surface Si atom and Cl to the other", "bonds_to_form": ["Si295–Si24", "Cl296–Si23"], "bonds_to_break": ["Si295–Cl296"]}, "outcome": "One saddle was found on the path.", "values": [{"quantity": "barrier"}, {"quantity": "saddle's energy from the gas"}, {"quantity": "reverse barrier"}, {"quantity": "largest rise"}, {"quantity": "adsorption energy", "definition": "The energy of the adsorbed complex less that of the reactants apart. It's negative where the gas binds, before it reacts. Only places near the reacting sites were searched.", "eV": {"r²SCAN+rVV10": -0.35, "HSE06-D3(BJ)": -0.52, "rev-vdW-DF2": -0.38, "RPBE": 0.18, "r²SCAN+rVV10 on a finer k-mesh": null}, "agreement": "The slab's 3 methods with dispersion agree on the sign, and span 0.17 eV, or 49% of r²SCAN+rVV10's value. RPBE, without dispersion, has the opposite sign to r²SCAN+rVV10.", "zero_point_term_to_add_eV": {"r²SCAN+rVV10": 0.01}}, {"quantity": "reaction energy", "definition": "The energy of the path's end less that of the reactants apart. It's negative where the step releases energy. The product is the minimum in which this path ends, and may not be the lowest.", "eV": {"r²SCAN+rVV10": -2.54, "HSE06-D3(BJ)": -2.75, "rev-vdW-DF2": -2.57, "RPBE": -1.94, "r²SCAN+rVV10 on a finer k-mesh": null}, "agreement": "The slab's 3 methods with dispersion agree on the sign, and span 0.21 eV, or 8% of r²SCAN+rVV10's value. RPBE, without dispersion, has the same sign as r²SCAN+rVV10.", "zero_point_term_to_add_eV": {"r²SCAN+rVV10": 0.02}}], "notes": ["In the potential, 2 of the 30 paths that were found reached the product with no saddle.", "r²SCAN+rVV10 on a finer k-mesh gave no energy for the surface before the step. Its calculation crashed, or ran out of time or memory."], "states": {"about": "All of these are r²SCAN+rVV10's, unless a key names another method. An atom's number is its place in the cell, and a bonded neighbour is any atom within about 1.3 times the sum of the covalent radii, which at a saddle can be a mere contact. Energies count from the surface before the step, with any arriving gas far away. An imaginary wavenumber is from DFT's curvature along a direction that the optimiser's model gave, so its size is a lower limit. Stiff vibrations are the harmonic ones above 1300 cm⁻¹, of the atoms around the reacting bonds alone. Bader's charges are left out where their basins were doubtful, and on a slab with covalent bonds between like atoms, where their signs can mislead. Löwdin's are on another scale, and are too positive by the electrons that their orbitals miss, as their mean shows. Atoms' moments are Hirshfeld's. A slab's gap and edges are those of the whole thin slab at its k-points, surface states and underside included, so they aren't the material's own. Those points omit Γ, so they can overstate even the slab's gap, and serve only to compare states. Where a molecule has no bound empty level, its LUMO is a state of its box. The dipole is the whole cell's, and is positive where its positive end is on top.", "in_order": [{"state": "the surface before the step", "is": "a minimum", "bonded_neighbours_Å": {"Si23": "Si55 2.37, Si54 2.38, Si27 2.50", "Si24": "Si55 2.37, Si56 2.38, Si28 2.50"}, "loewdin_charges_e": {"Si23": 0.04, "Si24": 0.04, "mean of all atoms": 0.04}, "moments_muB": {"cell": 0.0, "Si24": -0.59, "Si23": 0.59}, "gap_eV": {"r²SCAN+rVV10": 1.2, "HSE06-D3(BJ)": 1.56}, "band_edges_from_the_vacuum_eV": {"r²SCAN+rVV10": {"highest_filled": -5.09, "lowest_empty": -3.89}, "HSE06-D3(BJ)": {"highest_filled": -5.27, "lowest_empty": -3.71}}, "dipole_e_Å": 0.45}, {"state": "the arriving gas", "is": "a molecule of SiH₂Cl₂", "lengths_Å": {"Si295–Cl296": 2.04}, "stiff_vibrations_per_cm": [2268, 2280], "bonded_neighbours_Å": {"Si295": "H298 1.47, H299 1.47, Cl296 2.04, Cl297 2.04", "Cl296": "Si295 2.04"}, "loewdin_charges_e": {"Si295": 0.97, "Cl296": -0.24, "mean of all atoms": 0.07}, "homo_lumo_gap_eV": {"r²SCAN+rVV10": 7.38, "HSE06-D3(BJ)": 8.03}}, {"state": "the adsorbed complex", "is": "a minimum off the path, the lowest that was found with the gas whole, which may lie at another site", "energy_eV": -0.35, "lengths_Å": {"Si295–Cl296": 2.05, "Si295–Si23": 3.75, "Si295–H287": 3.05}, "stiff_vibrations_per_cm": [2238, 2269], "bonded_neighbours_Å": {"Si23": "Si55 2.38, Si54 2.38, Si27 2.50", "H287": "Si19 1.49", "Si295": "H298 1.47, H299 1.48, Cl297 2.04, Cl296 2.05", "Cl296": "Si295 2.05"}, "loewdin_charges_e": {"Si23": 0.02, "H287": -0.06, "Si295": 0.92, "Cl296": -0.22, "mean of all atoms": 0.04}, "moments_muB": {"cell": 0.0, "Si24": -0.56, "Si23": 0.54}, "gap_eV": {"r²SCAN+rVV10": 1.16, "HSE06-D3(BJ)": 1.5}, "dipole_e_Å": 0.32}, {"state": "the path's start", "is": "a minimum", "energy_eV": -0.24, "lengths_Å": {"Si295–Si24": 3.5, "Cl296–Si23": 2.5, "Si295–Cl296": 2.13}, "stiff_vibrations_per_cm": [2266, 2329], "bonded_neighbours_Å": {"Si23": "Si55 2.35, Si54 2.38, Si27 2.50, Cl296 2.50", "Si24": "Si55 2.42, Si56 2.44, Si28 2.59", "Si295": "H298 1.46, H299 1.47, Cl297 2.04, Cl296 2.13", "Cl296": "Si295 2.13, Si23 2.50"}, "loewdin_charges_e": {"Si23": 0.25, "Si24": -0.22, "Si295": 0.91, "Cl296": -0.1, "mean of all atoms": 0.04}, "gap_eV": {"r²SCAN+rVV10": 1.01, "HSE06-D3(BJ)": 1.39}, "dipole_e_Å": 0.64}, {"state": "the saddle", "is": "a saddle", "energy_eV": -0.21, "lengths_Å": {"Si295–Si24": 2.98, "Cl296–Si23": 2.38, "Si295–Cl296": 2.18}, "angles_deg": {"Cl296–Si295–Si24": 93, "Si295–Cl296–Si23": 108}, "imaginary_wavenumber_per_cm": 49, "stiff_vibrations_per_cm": [2174, 2300], "bonded_neighbours_Å": {"Si23": "Si55 2.35, Si54 2.39, Si27 2.50, Cl296 2.38", "Si24": "Si55 2.41, Si56 2.45, Si28 2.55", "Si295": "H298 1.47, H299 1.48, Cl297 2.09, Cl296 2.18", "Cl296": "Si295 2.18, Si23 2.38"}, "loewdin_charges_e": {"Si23": 0.27, "Si24": -0.18, "Si295": 0.83, "Cl296": -0.07, "mean of all atoms": 0.04}, "gap_eV": {"r²SCAN+rVV10": 1.18, "HSE06-D3(BJ)": 1.58}, "dipole_e_Å": 0.36}, {"state": "the path's end", "is": "a minimum", "energy_eV": -2.54, "lengths_Å": {"Si295–Si24": 2.33, "Cl296–Si23": 2.09, "Si295–Cl296": 3.87}, "stiff_vibrations_per_cm": [2199, 2223], "bonded_neighbours_Å": {"Si23": "Cl296 2.09, Si55 2.39, Si54 2.39, Si27 2.51", "Si24": "Si295 2.33, Si55 2.39, Si56 2.40, Si28 2.50", "Si295": "H299 1.48, H298 1.49, Cl297 2.07, Si24 2.33", "Cl296": "Si23 2.09"}, "loewdin_charges_e": {"Si23": 0.38, "Si24": 0.01, "Si295": 0.63, "Cl296": -0.24, "mean of all atoms": 0.04}, "gap_eV": {"r²SCAN+rVV10": 1.42, "HSE06-D3(BJ)": 1.85}, "dipole_e_Å": 0.27}]}, "structures": {"about": "Positions in Å of the reacting groups and the atoms that hold them, with the vacuum along +z. The slab is periodic in its plane, so two bonded atoms may be printed a cell apart. The minima and saddles are r²SCAN+rVV10's.", "the saddle": "Si23 7.78 10.68 13.47; Si24 11.44 10.58 13.99; Si27 7.76 13.18 13.55; Si28 11.47 13.10 13.57; Si54 5.74 9.84 12.57; Si55 9.74 9.86 12.45; Si56 13.36 9.88 12.63; Si295 9.87 10.77 16.51; Cl296 8.12 9.78 15.65; Cl297 9.03 11.37 18.32; H298 10.77 9.71 16.96; H299 9.97 12.09 15.84", "the path's end": "Si23 7.70 10.64 13.71; Si24 11.51 10.66 13.73; Si27 7.75 13.14 13.57; Si28 11.47 13.16 13.55; Si54 5.75 9.87 12.55; Si55 9.61 9.84 12.53; Si56 13.45 9.88 12.56; Si295 11.54 10.12 16.00; Cl296 7.69 9.92 15.67; Cl297 11.18 8.11 16.27; H298 12.87 10.43 16.57; H299 10.51 10.88 16.75"}, "notes_on_the_results": {"doubts": ["Another proposed path, which might be lower, came to nothing in DFT. The path has a hump, at which no saddle was found."]}, "run_times": ["relaxations with the learned potential PET-MAD and D3(BJ) (294 atoms): 71 s on 8 vCPUs (AMD EPYC).", "r²SCAN+rVV10 relaxation in our DFT code, with the learned potential PET-MAD choosing the steps, 12 runs (294 to 299 atoms): 147 to 1,851 s each on 16 vCPUs (AMD EPYC, Intel Xeon).", "a run of our DFT code that needed more memory, 18 runs (294 to 299 atoms): 165 to 3,008 s each on 16 vCPUs (AMD EPYC, Intel Xeon).", "r²SCAN+rVV10 single point in our DFT code, with a search for lower electronic states, 13 runs (294 to 299 atoms): 201 to 1,478 s each on 32 vCPUs (AMD EPYC, Intel Xeon).", "search for the step's paths with the learned potential PET-MAD and D3(BJ), 2 runs (299 atoms): 1,820 to 8,915 s each on 16 vCPUs (AMD EPYC, Intel Xeon).", "r²SCAN+rVV10 relaxation of a molecule in our DFT code, with the learned potential PET-MAD choosing the steps (5 atoms): 17 s on 8 vCPUs (AMD EPYC).", "r²SCAN+rVV10 single point of a molecule in our DFT code, with a search for lower electronic states, 2 runs (5 atoms): 21 to 22 s each on 8 vCPUs (AMD EPYC).", "r²SCAN+rVV10 search for saddles and their ends in our DFT code, with the learned potential PET-MAD choosing the steps, 2 runs (299 atoms): 39,553 to 47,206 s each on 32 vCPUs (AMD EPYC, Intel Xeon).", "search for the lowest product with the learned potential PET-MAD and D3(BJ) (299 atoms): 877 s on 16 vCPUs (AMD EPYC).", "r²SCAN+rVV10 single point in our DFT code, with a search for lower electronic states, 3 runs (299 atoms): 363 to 736 s each on 16 vCPUs (AMD EPYC).", "rev-vdW-DF2 single point of a molecule in our DFT code, with a search for lower electronic states (5 atoms): 11 s on 8 vCPUs (AMD EPYC).", "RPBE single point of a molecule in our DFT code, with a search for lower electronic states (5 atoms): 7 s on 8 vCPUs (AMD EPYC).", "HSE06-D3(BJ) single point of a molecule in our DFT code, with a search for lower electronic states (5 atoms): 16 s on 8 vCPUs (AMD EPYC).", "ωB97M-V single point of a molecule in our DFT code, with a search for lower electronic states (5 atoms): 42 s on 8 vCPUs (AMD EPYC).", "rev-vdW-DF2 single point in our DFT code, with a search for lower electronic states, 3 runs (294 to 299 atoms): 170 to 380 s each on 32 vCPUs (AMD EPYC, Intel Xeon).", "RPBE single point in our DFT code, with a search for lower electronic states, 3 runs (294 to 299 atoms): 296 to 779 s each on 16 vCPUs (AMD EPYC).", "HSE06-D3(BJ) single point in our DFT code, with a search for lower electronic states, 3 runs (294 to 299 atoms): 47 to 53 s each on one H200.", "ωB97M-V single point in our DFT code, with a search for lower electronic states, 2 runs (294 to 299 atoms): 227 to 289 s each on one H200.", "a run of our DFT code that needed more memory, 4 runs (294 to 299 atoms): 395 to 1,274 s each on 60 vCPUs (AMD EPYC, Intel Xeon).", "a run of our DFT code that needed more memory, 2 runs (294 to 299 atoms): 1,627 to 1,695 s each on 32 vCPUs (AMD EPYC).", "r²SCAN+rVV10 force constants by finite differences in our DFT code, 7 runs (294 to 299 atoms): 2,398 to 31,659 s each on 16 vCPUs (AMD EPYC, Intel Xeon).", "r²SCAN+rVV10 force constants by finite differences in our DFT code (5 atoms): 58 s on 8 vCPUs (AMD EPYC).", "rev-vdW-DF2 single points on 4 structures in our DFT code, with a search for lower electronic states (299 atoms): 981 s on 32 vCPUs (Intel Xeon).", "RPBE single points on 4 structures in our DFT code, with a search for lower electronic states (299 atoms): 1,224 s on 16 vCPUs (AMD EPYC).", "HSE06-D3(BJ) single points on 4 structures in our DFT code, with a search for lower electronic states (299 atoms): 192 s on one H100.", "r²SCAN+rVV10 single points on 4 structures in our DFT code, with a search for lower electronic states (299 atoms): 5,719 s on 32 vCPUs (AMD EPYC)."]}